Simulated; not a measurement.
{"formula": "Ca3Ga3Ge2", "space_group": "Cmcm", "property": "plasma frequency and Fermi velocity", "method": {"name": "r²SCAN", "program": "The DFT code and BoltzTraP2 26.3.1", "known_error": "In our tests on 28 metals, its plasma frequencies missed the measured ones by 13% in the median and were mostly too high, most of all in the magnets Fe and FeSn, at 1.7 and 2.6 times the measured."}, "notes": ["BoltzTraP2 interpolated the bands from 723 irreducible k-points. The sums over the Fermi surface are at 300 K, without spin–orbit coupling. The plasma frequency is Drude's, unscreened. All electrons are taken to have one mean free path λ, which isn't calculated. Correlations that make electrons heavier are left out."], "structure": {"cell": {"a": 4.092, "b": 11.449, "c": 15.918}, "sites": [["Ca", "4c", 0, 0.0569, 0.25], ["Ca", "8f", 0, 0.3484, 0.0918], ["Ga", "4c", 0, 0.7861, 0.25], ["Ga", "8f", 0, 0.0631, 0.0591], ["Ge", "8f", 0, 0.3509, 0.6182]], "relaxed_in": "r²SCAN", "starting_structure": "a calculated one from the Alexandria database"}, "values": {"plasma_frequency_eV": 2.96, "rms_fermi_velocity_1e5_m_per_s": 5.2, "resistivity_times_mean_free_path_1e-16_ohm_m2": 31.2, "lowest_plasma_frequency_eV": 1.8, "highest_plasma_frequency_eV": 3.97, "resistivity_times_mean_free_path_along_best_axis_1e-16_ohm_m2": 18.6, "resistivity_times_mean_free_path_along_worst_axis_1e-16_ohm_m2": 63.6}, "ground_state": {"method": "r²SCAN", "program": "dft", "energy_above_hull_meV_per_atom": 52, "magnetic_order": "none"}, "notes_on_the_results": {"notes": ["The plasma frequency is 3.97 eV along a, 2.71 along b and 1.80 along c, with a root mean square of 2.96. On their own k-mesh, these sums have 0.29 states per eV and atom at the Fermi level.", "The resistivity times λ is 18.6 × 10⁻¹⁶ Ω m² along a, 37.4 along b and 63.6 along c, with a harmonic mean of 31.2."]}, "run_times": {"this_property": ["r²SCAN single point with band energies, 7 runs (16 atoms, 180 k-points): from 21 s (bands at 50 k-points) to 2.1 min (bands at 320 k-points) on 16 vCPUs, summing to 6.6 min.", "BoltzTraP2, band interpolation and Boltzmann transport, 4 runs (16 atoms, 7 bands): from 3 s (50 irreducible k-points) to 6 s (723 irreducible k-points) on 4 vCPUs (AMD EPYC), summing to 15 s.", "Together these used 1.8 vCPU-hours."]}}